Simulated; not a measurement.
{"film": "amorphous GeS₂", "gas": "HF", "bond": "S–S", "reaction": "S–S + HF → S–F + H–S", "method": "Plane-wave PAW DFT in VASP 6.6.1, at Γ, in fixed periodic cells with one molecule and no spin. The learned potential PET-MAD, with D3(BJ), proposed paths from each bond's roomiest sides, chose the bonds that DFT repeats, and chose the optimiser's steps. r²SCAN+rVV10 converged every minimum and saddle on its own forces at 400 eV, and relaxed down both sides of each saddle. Vibrations, and the energies that an outcome or a doubt quotes, are also at those settings. The other energies are single points at those structures, at 600 eV and with harder PAW datasets for most non-metals, in r²SCAN+rVV10, r²SCAN, rev-vdW-DF2 and PBE0-D3(BJ), of which the last three may prefer other structures. The top and the products were also tried as a triplet and with opposed spins, in r²SCAN+rVV10.", "cells": "The film is modelled by 6 periodic cells, with no surface, which were chosen from 10 for a low energy and a wide gap. First a learned NEP potential quenched them from the melt at a median of about 0.5 K/ps under 0.3 GPa, and the learned PET-MAD-S 1.6 annealed those. r²SCAN, in an earlier build of our DFT code, then aged each by keeping whichever of over 100 local disturbances lowered it, and r²SCAN+rVV10 relaxed it to zero stress. This record uses 5 of them, with their atoms relaxed again in VASP.", "atoms_in_a_cell": {"Ge": 34, "S": 68}, "check_against_measurements": "These reactions missed our check against the literature, which is thin, and covers only H₂O and H₂ at Si–O, Ge–O, Si–Si and Si–N. With zero-point energies, r²SCAN+rVV10's lowest energies of reaction were 0.5 to 1.6 eV under four measured enthalpies, in silica, a sodium silicate and amorphous silicon, with one sign right. That mean error of 1.1 eV, or 530% of their size, misses both our first mark of 35% and the looser 0.3 eV that replaced it. Looking afterwards, we found each measured value between our lowest and typical ones, so these quickly made cells' most strained bonds are probably weaker than those that such measurements see. Only two of three measured orders were right, as H₂ came out harder to free from silicon than from its nitride. Two barriers met their mark of 25% on average, which says little: H₂'s release from silicon was 36% too high, and SiO₂'s typical barrier for H₂O matched a value that a model only extrapolates from the growth of cracks.", "known_errors": "In 14 such reactions of small molecules, all four functionals put the top too low against CCSD(T), by 0.16 to 0.23 eV on average (12 to 18%). So their agreement doesn't bound the error, and a rate may be 10³ to 10⁴ times too high at 25 °C, though tunnelling would raise the true one. Their energies of reaction were 0.03 to 0.05 eV off (4 to 8%). At 26 bonds in films, none of them a sulphide or selenide, our second DFT code agreed in r²SCAN+rVV10 to about 0.01 eV (1 to 2%). So did a 2×2×2 mesh, but for In₂O₃ and silicon's Si–Si, where it was 0.05 to 0.08 eV higher (3 to 13%). The search can miss the molecule's lowest pose near a bond, which leaves a barrier too low. The rest is by the learned potential. In a cell twice as wide, tops moved by 0.05 eV on average (3%) and products by 0.08 eV (13%), mostly down. The choice of random bonds leaves a typical value unsure by about 0.2 eV (11% of a top, and 27% of an energy of reaction), and a lowest value depends on these cells' few most strained bonds. In eight cases of silicon's compounds with no metal, a search with twice the effort moved no lowest or median top or energy of reaction by over 0.07 eV (7% of their mean size).", "definitions": "The molecule H–Y splits across one of the film's bonds M–X, to give M–Y and X–H. Here M is S, X is S, and Y is the molecule's F. Energies over the free gas include the strain of making room in a cell of fixed volume, which a surface would spare, and which can outweigh the bonds' own energies in a dense film or for a large molecule. The molecule reacts alone, inside the film. A second molecule, a surface, a charge or a radical can lower the barrier greatly. Other reactions, as where H goes to an atom that isn't bonded to M, weren't searched, and may be easier or end lower. These products too may lie lower once they have moved further apart. The top is the path's highest saddle, and the barrier counts from the lowest minimum found before it, which is usually the intact molecule near the bond or bound to M. Its way through the film to that minimum isn't included, and may be the slower step. The potential also proposed other forms of the molecule and of the products near the path's two ends, and the ways between those and the path weren't followed. The energy of reaction is that of the products' lowest form found. Where the film relaxed lower once the gas was taken away, energies count from that. Rates are for one bond, by harmonic transition-state theory, with no tunnelling or back reaction. Only the molecule, M, X and X's own H vibrate, none more softly than 60 cm⁻¹. A prefactor goes with the barrier as given, and so holds the zero-point term. The rate at 1 bar is the rate once there times the chance that a molecule is there, in equilibrium with an ideal gas, and free energies have each gas at 1 bar. The film needn't last at these temperatures.", "search": "The cells have 26 such bonds, counting each from both ends. The potential searched 26 at random. At the random ones it found products that didn't last at 16, a saddle at 7 and no path at 3. Those counts aren't DFT's.", "summary_eV": {"the lowest top over the free gas": {"note": "None is given, as at a bond that DFT didn't try or didn't finish the potential puts the path 0.9 eV or more under DFT's lowest."}, "the barrier at the bond with the lowest top": {"note": "None is given, as at a bond that DFT didn't try or didn't finish the potential puts the path 0.9 eV or more under DFT's lowest."}, "the lowest energy of reaction": {"r²SCAN+rVV10": 0.5, "r²SCAN": 0.6, "rev-vdW-DF2": 0.56, "PBE0-D3(BJ)": 0.56}, "a typical top over the free gas": {"r²SCAN+rVV10": 2.21, "r²SCAN": 2.36, "rev-vdW-DF2": 1.99, "PBE0-D3(BJ)": 2.56, "note": "It's over 3 bonds. The potential found a path of this reaction's own at only 7 of 26 random bonds. A doubt at one of them: The path's stretches weren't all joined by saddles' own descents, so it may have a further hump. A doubt at one of them: The path's stretches weren't all joined by saddles' own descents, so it may have a further hump."}, "a typical barrier": {"r²SCAN+rVV10": 2.58, "r²SCAN": 2.6, "rev-vdW-DF2": 2.32, "PBE0-D3(BJ)": 2.86, "note": "It's over 3 bonds. The potential found a path of this reaction's own at only 7 of 26 random bonds. A doubt at one of them: The path's stretches weren't all joined by saddles' own descents, so it may have a further hump. A doubt at one of them: The path's stretches weren't all joined by saddles' own descents, so it may have a further hump."}, "a typical energy of reaction": {"r²SCAN+rVV10": 1.13, "r²SCAN": 1.27, "rev-vdW-DF2": 1.08, "PBE0-D3(BJ)": 1.26, "note": "It's over 3 bonds. The potential found a path of this reaction's own at only 7 of 26 random bonds."}}, "methods_agree_on": {"the sign of the lowest energy of reaction": true, "the sign of a typical energy of reaction": true, "the order of the bonds' tops": false, "the order of their energies of reaction": true}, "bonds": [{"cell": 1, "atoms_M_and_X": [83, 39], "chosen_for": "a low top and being typical", "outcome": "The path has 2 saddles. The barrier counts from another minimum of the molecule's, which lies 0.03 eV under the path's start.", "over_the_free_gas_and_the_bare_film_eV": {"before the top": {"r²SCAN+rVV10": -0.39, "r²SCAN": -0.26, "rev-vdW-DF2": -0.32, "PBE0-D3(BJ)": -0.29}, "top": {"r²SCAN+rVV10": 2.02, "r²SCAN": 2.18, "rev-vdW-DF2": 1.81, "PBE0-D3(BJ)": 2.4}, "products": {"r²SCAN+rVV10": 1.22, "r²SCAN": 1.37, "rev-vdW-DF2": 1.21, "PBE0-D3(BJ)": 1.37}}, "barrier_eV": {"r²SCAN+rVV10": 2.41, "r²SCAN": 2.43, "rev-vdW-DF2": 2.13, "PBE0-D3(BJ)": 2.68}, "r²SCAN+rVV10": {"zero-point_energies_to_add_eV": {"before the top": 0.05, "top": -0.02, "products": 0.01}, "top's_imaginary_wavenumber_with_the_rest_of_the_film_held_per_cm": 149, "each_step's_start,_saddle_and_end_over_the_path's_start,_at_the_search's_settings,_eV": [[0.0, 2.02, 1.39], [1.87, 2.34, 1.54]], "bare_film": {"M's_neighbours_Å": "S 2.05, Ge 2.24", "X's_neighbours_Å": "S 2.05, Ge 2.23", "angles_at_X_from_M_degrees": [100], "distances_Å": {"M–X": 2.05}, "Bader_charges": {"M": -0.32, "X": -0.31}, "gap_at_Γ_eV": {"r²SCAN+rVV10": 1.96, "PBE0-D3(BJ)": 3.29}}, "before the top": {"distances_Å": {"M–X": 2.05, "M–Y": 3.37, "Y–H": 0.95, "X–H": 3.06}, "Bader_charges": {"M": -0.31, "X": -0.32, "Y": -0.79, "H": 0.73}, "Y's_neighbours_Å": "H 0.95", "gap_at_Γ_eV": {"r²SCAN+rVV10": 1.97, "PBE0-D3(BJ)": 3.3}}, "top": {"distances_Å": {"M–X": 3.4, "M–Y": 1.97, "Y–H": 2.63, "X–H": 1.35}, "Bader_charges": {"M": -0.04, "X": -0.28, "Y": -0.64, "H": 0.0}, "other_bonds_changed": {"made": {"Ge–F(Y)": 1, "S–S(M)": 1}}, "gap_at_Γ_eV": {"r²SCAN+rVV10": 1.29, "PBE0-D3(BJ)": 2.61}}, "products": {"distances_Å": {"M–X": 3.14, "M–Y": 1.68, "Y–H": 4.23, "X–H": 1.35}, "Bader_charges": {"M": 0.2, "X": -0.27, "Y": -0.65, "H": -0.01}, "Y's_neighbours_Å": "S 1.68", "gap_at_Γ_eV": {"r²SCAN+rVV10": 2.05, "PBE0-D3(BJ)": 3.38}}, "atoms_about_M_at_the_top_Å": "S(M) 0.00 0.00 0.00; F(Y) -0.60 1.22 -1.43; Ge 0.54 2.23 0.08; S 0.41 -1.49 1.90; S(X) 1.32 -0.40 -3.11; H(H) 0.48 0.47 -3.71; S -1.17 3.70 0.00; Ge 2.73 1.26 -2.72; S -0.61 1.99 -5.43", "rates": {"25 °C": {"log10_prefactor_per_s": 13.1, "log10_rate_once_there_per_s": -27.7, "log10_rate_at_1_bar_per_s": -28.2, "its_range_over_the_methods": [-34.3, -24.4], "free_energy_of_reaction_eV": 1.62}, "400 °C": {"log10_prefactor_per_s": 12.5, "log10_rate_once_there_per_s": -5.6, "log10_rate_at_1_bar_per_s": -9.1, "its_range_over_the_methods": [-11.9, -7.5], "free_energy_of_reaction_eV": 2.13}, "900 °C": {"log10_prefactor_per_s": 12.3, "log10_rate_once_there_per_s": 1.9, "log10_rate_at_1_bar_per_s": -2.6, "its_range_over_the_methods": [-4.2, -1.6], "free_energy_of_reaction_eV": 2.77}}}, "doubts": ["Some of these results are doubtful; see the notes after them."], "notes_on_the_results": {"doubts": ["The path's stretches weren't all joined by saddles' own descents, so it may have a further hump."]}}, {"cell": 1, "atoms_M_and_X": [88, 44], "chosen_for": "a low top", "outcome": "The path has one saddle.", "over_the_free_gas_and_the_bare_film_eV": {"before the top": {"r²SCAN+rVV10": -0.36, "r²SCAN": -0.23, "rev-vdW-DF2": -0.29, "PBE0-D3(BJ)": -0.26}, "top": {"r²SCAN+rVV10": 1.8, "r²SCAN": 1.96, "rev-vdW-DF2": 1.69, "PBE0-D3(BJ)": 2.15}, "products": {"r²SCAN+rVV10": 1.22, "r²SCAN": 1.35, "rev-vdW-DF2": 1.2, "PBE0-D3(BJ)": 1.35}}, "barrier_eV": {"r²SCAN+rVV10": 2.17, "r²SCAN": 2.19, "rev-vdW-DF2": 1.98, "PBE0-D3(BJ)": 2.4}, "r²SCAN+rVV10": {"zero-point_energies_to_add_eV": {"before the top": 0.04, "top": 0.0, "products": 0.02}, "top's_imaginary_wavenumber_with_the_rest_of_the_film_held_per_cm": 65, "bare_film": {"M's_neighbours_Å": "S 2.05, S 2.06", "X's_neighbours_Å": "S 2.06, Ge 2.24", "angles_at_X_from_M_degrees": [96], "distances_Å": {"M–X": 2.06}, "Bader_charges": {"M": 0.02, "X": -0.35}, "gap_at_Γ_eV": {"r²SCAN+rVV10": 1.96, "PBE0-D3(BJ)": 3.29}}, "before the top": {"distances_Å": {"M–X": 2.07, "M–Y": 3.31, "Y–H": 0.94, "X–H": 2.41}, "Bader_charges": {"M": 0.04, "X": -0.38, "Y": -0.79, "H": 0.74}, "Y's_neighbours_Å": "H 0.94", "gap_at_Γ_eV": {"r²SCAN+rVV10": 1.98, "PBE0-D3(BJ)": 3.31}}, "top": {"distances_Å": {"M–X": 2.31, "M–Y": 1.98, "Y–H": 4.31, "X–H": 1.35}, "Bader_charges": {"M": 0.29, "X": -0.17, "Y": -0.68, "H": 0.05}, "other_bonds_changed": {"made": {"Ge–F(Y)": 1}}, "gap_at_Γ_eV": {"r²SCAN+rVV10": 1.83, "PBE0-D3(BJ)": 3.13}}, "products": {"distances_Å": {"M–X": 2.92, "M–Y": 1.64, "Y–H": 5.16, "X–H": 1.35}, "Bader_charges": {"M": 0.59, "X": -0.32, "Y": -0.66, "H": 0.02}, "Y's_neighbours_Å": "S 1.64", "gap_at_Γ_eV": {"r²SCAN+rVV10": 1.92, "PBE0-D3(BJ)": 3.24}}, "atoms_about_M_at_the_top_Å": "S(M) 0.00 0.00 0.00; F(Y) -0.04 0.49 1.92; S 0.69 1.68 -0.88; S(X) -0.15 -1.27 -1.93; H(H) -0.40 -2.41 -1.24; Ge -2.34 -0.76 -2.42; Ge 0.85 0.00 3.74; S 2.82 0.48 2.69; S -1.01 1.15 4.31; S 0.26 -4.22 -3.43", "rates": {"25 °C": {"log10_prefactor_per_s": 12.4, "log10_rate_once_there_per_s": -24.3, "log10_rate_at_1_bar_per_s": -25.0, "its_range_over_the_methods": [-30.7, -22.9], "free_energy_of_reaction_eV": 1.62}, "400 °C": {"log10_prefactor_per_s": 11.8, "log10_rate_once_there_per_s": -4.4, "log10_rate_at_1_bar_per_s": -8.0, "its_range_over_the_methods": [-10.5, -7.1], "free_energy_of_reaction_eV": 2.14}, "900 °C": {"log10_prefactor_per_s": 11.6, "log10_rate_once_there_per_s": 2.3, "log10_rate_at_1_bar_per_s": -2.1, "its_range_over_the_methods": [-3.6, -1.6], "free_energy_of_reaction_eV": 2.79}}}}, {"cell": 1, "atoms_M_and_X": [95, 88], "chosen_for": "being typical", "outcome": "The path has 2 saddles. The barrier counts from another minimum of the molecule's, which lies 0.07 eV under the path's start.", "over_the_free_gas_and_the_bare_film_eV": {"before the top": {"r²SCAN+rVV10": -0.36, "r²SCAN": -0.23, "rev-vdW-DF2": -0.32, "PBE0-D3(BJ)": -0.29}, "top": {"r²SCAN+rVV10": 2.27, "r²SCAN": 2.44, "rev-vdW-DF2": 2.14, "PBE0-D3(BJ)": 2.61}, "products": {"r²SCAN+rVV10": 1.3, "r²SCAN": 1.45, "rev-vdW-DF2": 1.23, "PBE0-D3(BJ)": 1.42}}, "barrier_eV": {"r²SCAN+rVV10": 2.63, "r²SCAN": 2.66, "rev-vdW-DF2": 2.46, "PBE0-D3(BJ)": 2.9}, "r²SCAN+rVV10": {"zero-point_energies_to_add_eV": {"before the top": 0.05, "top": -0.06, "products": 0.02}, "top's_imaginary_wavenumber_with_the_rest_of_the_film_held_per_cm": 921, "each_step's_start,_saddle_and_end_over_the_path's_start,_at_the_search's_settings,_eV": [[0.0, 1.06, 0.84], [1.1, 2.53, 1.56]], "bare_film": {"M's_neighbours_Å": "S 2.05, Ge 2.24", "X's_neighbours_Å": "S 2.05, S 2.06", "angles_at_X_from_M_degrees": [107], "distances_Å": {"M–X": 2.05}, "Bader_charges": {"M": -0.34, "X": 0.02}, "gap_at_Γ_eV": {"r²SCAN+rVV10": 1.96, "PBE0-D3(BJ)": 3.29}}, "before the top": {"distances_Å": {"M–X": 2.05, "M–Y": 4.1, "Y–H": 0.95, "X–H": 5.2}, "Bader_charges": {"M": -0.34, "X": 0.02, "Y": -0.8, "H": 0.73}, "Y's_neighbours_Å": "H 0.95", "gap_at_Γ_eV": {"r²SCAN+rVV10": 1.94, "PBE0-D3(BJ)": 3.27}}, "top": {"distances_Å": {"M–X": 2.75, "M–Y": 1.73, "Y–H": 2.8, "X–H": 1.74}, "Bader_charges": {"M": 0.28, "X": -0.24, "Y": -0.63, "H": 0.19}, "other_bonds_changed": {"made": {"S(M)–H(H)": 1}}, "gap_at_Γ_eV": {"r²SCAN+rVV10": 1.94, "PBE0-D3(BJ)": 3.26}}, "products": {"distances_Å": {"M–X": 3.67, "M–Y": 1.65, "Y–H": 3.7, "X–H": 1.35}, "Bader_charges": {"M": 0.29, "X": 0.01, "Y": -0.66, "H": 0.02}, "Y's_neighbours_Å": "S 1.65", "gap_at_Γ_eV": {"r²SCAN+rVV10": 1.89, "PBE0-D3(BJ)": 3.29}}, "atoms_about_M_at_the_top_Å": "S(M) 0.00 0.00 0.00; H(H) -0.50 -1.30 0.33; F(Y) 0.94 0.35 -1.41; Ge -1.99 0.78 -0.92; S(X) -1.67 -1.49 1.61; S 1.64 2.99 -0.46; S -1.75 -3.19 0.46; Ge 0.62 2.93 -2.45", "rates": {"25 °C": {"log10_prefactor_per_s": 14.0, "log10_rate_once_there_per_s": -30.5, "log10_rate_at_1_bar_per_s": -31.4, "its_range_over_the_methods": [-37.0, -29.0], "free_energy_of_reaction_eV": 1.69}, "400 °C": {"log10_prefactor_per_s": 13.1, "log10_rate_once_there_per_s": -6.6, "log10_rate_at_1_bar_per_s": -10.5, "its_range_over_the_methods": [-13.0, -9.4], "free_energy_of_reaction_eV": 2.19}, "900 °C": {"log10_prefactor_per_s": 12.8, "log10_rate_once_there_per_s": 1.5, "log10_rate_at_1_bar_per_s": -3.2, "its_range_over_the_methods": [-4.7, -2.6], "free_energy_of_reaction_eV": 2.81}}}, "doubts": ["Some of these results are doubtful; see the notes after them."], "notes_on_the_results": {"doubts": ["The path's stretches weren't all joined by saddles' own descents, so it may have a further hump."]}}, {"cell": 3, "atoms_M_and_X": [65, 79], "chosen_for": "low products and being typical", "outcome": "The path has one saddle. The barrier counts from another minimum of the molecule's, which lies 0.22 eV under the path's start.", "over_the_free_gas_and_the_bare_film_eV": {"before the top": {"r²SCAN+rVV10": -0.37, "r²SCAN": -0.24, "rev-vdW-DF2": -0.36, "PBE0-D3(BJ)": -0.31}, "top": {"r²SCAN+rVV10": 2.33, "r²SCAN": 2.47, "rev-vdW-DF2": 2.02, "PBE0-D3(BJ)": 2.68}, "products": {"r²SCAN+rVV10": 0.85, "r²SCAN": 0.99, "rev-vdW-DF2": 0.82, "PBE0-D3(BJ)": 1.01}}, "barrier_eV": {"r²SCAN+rVV10": 2.7, "r²SCAN": 2.71, "rev-vdW-DF2": 2.38, "PBE0-D3(BJ)": 2.99}, "r²SCAN+rVV10": {"zero-point_energies_to_add_eV": {"before the top": 0.05, "top": 0.0, "products": 0.02}, "top's_imaginary_wavenumber_with_the_rest_of_the_film_held_per_cm": 156, "bare_film": {"M's_neighbours_Å": "S 2.02, Ge 2.28", "X's_neighbours_Å": "S 2.02, Ge 2.27", "angles_at_X_from_M_degrees": [105], "distances_Å": {"M–X": 2.02}, "Bader_charges": {"M": -0.28, "X": -0.29}, "gap_at_Γ_eV": {"r²SCAN+rVV10": 1.73, "PBE0-D3(BJ)": 3.0}}, "before the top": {"distances_Å": {"M–X": 2.02, "M–Y": 3.48, "Y–H": 0.95, "X–H": 5.19}, "Bader_charges": {"M": -0.26, "X": -0.29, "Y": -0.79, "H": 0.72}, "Y's_neighbours_Å": "H 0.95", "gap_at_Γ_eV": {"r²SCAN+rVV10": 1.71, "PBE0-D3(BJ)": 2.98}}, "top": {"distances_Å": {"M–X": 2.15, "M–Y": 1.83, "Y–H": 3.25, "X–H": 1.37}, "Bader_charges": {"M": 0.24, "X": -0.05, "Y": -0.62, "H": 0.05}, "gap_at_Γ_eV": {"r²SCAN+rVV10": 1.71, "PBE0-D3(BJ)": 2.98}}, "products": {"distances_Å": {"M–X": 2.62, "M–Y": 1.7, "Y–H": 4.52, "X–H": 1.36}, "Bader_charges": {"M": 0.19, "X": -0.26, "Y": -0.65, "H": 0.02}, "Y's_neighbours_Å": "S 1.70", "gap_at_Γ_eV": {"r²SCAN+rVV10": 1.75, "PBE0-D3(BJ)": 3.02}}, "atoms_about_M_at_the_top_Å": "S(M) 0.00 0.00 0.00; F(Y) -0.05 -0.95 1.57; S(X) -1.65 1.11 -0.82; Ge 1.28 1.02 -1.81; H(H) -2.50 0.65 0.16; Ge -1.53 3.28 0.21; S -4.51 0.16 1.56", "rates": {"25 °C": {"log10_prefactor_per_s": 13.0, "log10_rate_once_there_per_s": -32.6, "log10_rate_at_1_bar_per_s": -33.4, "its_range_over_the_methods": [-39.2, -28.1], "free_energy_of_reaction_eV": 1.25}, "400 °C": {"log10_prefactor_per_s": 12.5, "log10_rate_once_there_per_s": -7.7, "log10_rate_at_1_bar_per_s": -11.5, "its_range_over_the_methods": [-14.1, -9.1], "free_energy_of_reaction_eV": 1.76}, "900 °C": {"log10_prefactor_per_s": 12.3, "log10_rate_once_there_per_s": 0.7, "log10_rate_at_1_bar_per_s": -3.9, "its_range_over_the_methods": [-5.4, -2.6], "free_energy_of_reaction_eV": 2.41}}}}, {"cell": 5, "atoms_M_and_X": [71, 100], "chosen_for": "a low top and low products", "outcome": "r²SCAN+rVV10's search for the path failed here. The search hadn't ended after 109 DFT calculations. A separate relaxation, from the potential's products, did converge, and only those products are given.", "over_the_free_gas_and_the_bare_film_eV": {"products": {"r²SCAN+rVV10": 0.5, "r²SCAN": 0.6, "rev-vdW-DF2": 0.56, "PBE0-D3(BJ)": 0.56}}, "r²SCAN+rVV10": {"zero-point_energies_to_add_eV": {"products": 0.01}, "bare_film": {"M's_neighbours_Å": "S 2.06, Ge 2.28", "X's_neighbours_Å": "S 2.06, Ge 2.31", "angles_at_X_from_M_degrees": [114], "distances_Å": {"M–X": 2.06}, "Bader_charges": {"M": -0.3, "X": -0.3}, "gap_at_Γ_eV": {"r²SCAN+rVV10": 1.48, "PBE0-D3(BJ)": 2.72}}, "products": {"distances_Å": {"M–X": 3.0, "M–Y": 1.65, "Y–H": 5.68, "X–H": 1.35}, "Bader_charges": {"M": 0.28, "X": -0.37, "Y": -0.63, "H": 0.05}, "Y's_neighbours_Å": "S 1.65", "gap_at_Γ_eV": {"r²SCAN+rVV10": 1.47, "PBE0-D3(BJ)": 2.7}}, "atoms_about_M_in_the_products_Å": "S(M) 0.00 0.00 0.00; F(Y) 0.39 0.63 1.48; Ge 1.10 1.63 -1.09; S(X) -1.10 -1.14 -2.54; S 0.94 1.42 -3.29; H(H) -0.84 -0.91 -3.85; Ge -1.87 -3.19 -2.96; S -0.07 -1.23 -6.21", "rates": {"25 °C": {"free_energy_of_reaction_eV": 0.88}, "400 °C": {"free_energy_of_reaction_eV": 1.37}, "900 °C": {"free_energy_of_reaction_eV": 1.99}}}}], "run_times": ["r²SCAN+rVV10 relaxation of the film alone, in VASP, 5 runs (102 atoms): 590 to 1,249 s each on 16 vCPUs (AMD EPYC, Intel Xeon).", "a search for the reaction's paths with the learned potential PET-MAD and D3(BJ), 5 runs (104 atoms): 1,511 to 4,722 s each on 8 vCPUs (AMD EPYC, Intel Xeon).", "r²SCAN+rVV10 search for the saddle and its two sides, in VASP, with the learned potential PET-MAD choosing the steps, 5 runs (104 atoms): 8,685 to 28,994 s each on 16 vCPUs (AMD EPYC, Intel Xeon).", "r²SCAN+rVV10 relaxation of the products, in VASP, with the learned potential PET-MAD choosing the steps, 5 runs (104 atoms): 567 to 2,690 s each on 16 vCPUs (AMD EPYC).", "single points in r²SCAN+rVV10, then rev-vdW-DF2, then r²SCAN, then PBE0-D3(BJ), in VASP, 17 runs (2 to 104 atoms): 238 to 8,026 s each on 16 vCPUs (AMD EPYC, Intel Xeon).", "r²SCAN+rVV10 vibrations of the reacting atoms, by finite differences, in VASP, 18 runs (102 to 104 atoms): 1,618 to 6,381 s each on 16 vCPUs (AMD EPYC, Intel Xeon).", "r²SCAN+rVV10 single points with no spin, opposed spins and as a triplet, in VASP, 9 runs (104 atoms): 1,581 to 3,562 s each on 16 vCPUs (AMD EPYC, Intel Xeon).", "r²SCAN+rVV10 relaxation of the film once the gas is taken out, in VASP, with the learned potential PET-MAD choosing the steps, 5 runs (102 atoms): 568 to 845 s each on 16 vCPUs (AMD EPYC, Intel Xeon).", "r²SCAN+rVV10 relaxation and vibrations of the free gas, in VASP (2 atoms): 341 s on 16 vCPUs (Intel Xeon)."]}